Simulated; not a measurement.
{"property": "binding of a point defect to a dislocation", "host": "SiC", "host_structure": "4H", "dislocation": "basal 90° Shockley partial", "burgers_vector": "1/3⟨1-100⟩, 1.78 Å long", "line": "⟨11-20⟩", "glide_plane": "(0001)", "core": "Si core", "form": "glide set, with the double-period reconstruction", "defect": "V in place of Si", "series": ["Substitutes for Si, and its vacancy, at the basal 90° Shockley partial (Si core; double period) in 4H-SiC, by defect", "V in place of Si at the dislocations of 4H-SiC, by dislocation"], "definition": "The defect's energy in the perfect crystal less that at its best place found at the core, each over the same cell without it, so that a positive value means attraction. The defect is defined by the atoms added and removed, and may take any shape. The main value has the Fermi level at the middle of each method's own gap, and on each side the charge that HSE06 makes stable there, among those found. The cores' own bands keep their filling.", "cell": "A periodic cell of 896 atoms, 12.3 Å long along the line, has two straight dislocations of opposite sign, joined by a ribbon of single Shockley stacking fault. Each lies 19 Å from the nearest other, and the cell was strained to cancel its mean stress, except along the line. The two cores are chemically unlike. One dislocation takes the defect.", "method": "Plane-wave PAW DFT in our DFT code, at 0 K, with no vibrations or spin–orbit coupling. Every run has a cutoff of 330 eV (the middle of its fade, and below the program's default for many elements) and Gaussian smearing of 0.01 eV. r²SCAN relaxed the structures, at its own lattice. The values in HSE06 and a dielectric-dependent r²SCAN hybrid (15.1% exact exchange, which is 1/ε∞ in r²SCAN) are single points on those. Each supercell's energy follows our DFT code's search for lower electronic states, magnetic ones included. The reference is a perfect supercell of 896 atoms with the same length along the line. Forces are under 0.02 eV/Å, at the k-point (¼, ¼, ¼). Charged cells have Kumagai and Oba's correction, with r²SCAN's static permittivity (a mean of 10.0), and the two cells are aligned by the potential at the atoms farthest from the cores. A charge counts only where our own test finds its carriers bound to the defect, and not spread through the cell or along a core. A carrier that only a hybrid's own relaxation would trap is missed.", "search": "At the core the learned potential PET-OMat made 64 relaxations, from unlike sites and from random leaps. At each charge of the main search another learned potential relaxed 44 starts. DFT relaxed 18 structures: the lowest of those and some sites picked for their strain or bonding, and at other charges its own lowest. The perfect crystal was searched likewise, with 6 in DFT.", "known_errors": "This kind of calculation missed its small check against measurements. In Si, r²SCAN binds neutral O 44% and neutral B 90% more strongly than measured, and neutral Au 53% more weakly, though measurements average over sites. A weaker check of sites, mostly against images of nitride alloys, passed with 9 of 10: in eight cases in GaN, AlN and diamond (four from one experiment) r²SCAN puts the solute on the observed side of the core, as its size alone would, and in GaN it picks the dislocation that gathers more Al, but not the one that gathers more Mg. Binding energies in other hosts, and the charge levels, are unchecked. In 15 repeats, a cell with 1.8 times the atoms changed r²SCAN's binding by 0.025 eV (3%) on average, and by up to 0.08 eV (20%) for a charged dopant in GaAs. In 5, a longer line changed it by 0.016 eV (1%) on average. In 29 random cases, two searches from different seeds, one twice as wide and neither with exchanges of atoms, gave main values within 0.05 eV in 25. For a vacancy and an interstitial in SiC they differed by 0.6 and 0.7 eV (19 and 66%). In 6 cases the energy at some charge differed by over 0.1 eV, so the other charges and the levels are less sure. On 67 bindings in 14 semiconductors, r²SCAN in VASP differed by 0.024 eV (2%) on average, and at most by 0.18 eV (43%), for Cu in InP. That leaves out five in which VASP ended in another spin state, and those in which it gave no value. In 58 tests of r²SCAN, PBEsol and RPBE on small cells, these settings gave forces within 0.5% of those at 600 eV with the default cores.", "charge": {"at_the_core": 0, "in_the_perfect_crystal": 0}, "binding_energy_eV": {"r²SCAN": 0.9, "HSE06": 0.86, "dielectric-dependent r²SCAN hybrid": 0.9}, "by_charge": {"+2": {"r²SCAN at the core": "3 C at 1.96–2.01 Å, 1.0 μB", "r²SCAN in the perfect crystal": "not calculated"}, "+1": {"r²SCAN at the core": "4 C at 1.93–2.01 Å, 0.0 μB", "r²SCAN in the perfect crystal": "4 C at 1.92–1.93 Å, 0.0 μB", "binding_eV": {"r²SCAN": 0.52, "HSE06": 0.42}}, "0": {"r²SCAN at the core": "4 C at 2.00–2.06 Å, 1.0 μB", "r²SCAN in the perfect crystal": "4 C at 1.96–1.99 Å, 1.0 μB", "binding_eV": {"r²SCAN": 0.9, "HSE06": 0.86}}, "−1": {"r²SCAN at the core": "4 C at 2.06–2.09 Å, 2.0 μB", "r²SCAN in the perfect crystal": "4 C at 2.02–2.05 Å, 2.0 μB", "binding_eV": {"r²SCAN": 1.07, "HSE06": 1.08}}}, "charge_levels": {"about": "Transitions between the charges that count, in eV above the perfect crystal's valence edge, so with no shallow, hydrogen-like ones. HSE06 has only the charges that r²SCAN makes stable in or near its gap, at the core or in the crystal. The core's are given only within the window in which the clean core stays neutral, as judged by the clean array's bands and by opening a bond to trap two carriers.", "r²SCAN": {"crystal's_gap": 2.61, "in_the_perfect_crystal": {"+1/0": 0.98, "0/−1": 1.76}, "window": [0.48, 2.4], "at_the_core": {"+1/0": 0.61, "0/−1": 1.59}, "binding_eV_with_the_Fermi_level_at_the_window's_ends": [0.55, 1.07]}, "HSE06": {"crystal's_gap": 3.14, "in_the_perfect_crystal": {"+1/0": 1.05, "0/−1": 1.96}, "window": [0.6, 2.91], "at_the_core": {"+2/0": 0.88, "0/−1": 1.74}, "binding_eV_with_the_Fermi_level_at_the_window's_ends": [0.97, 1.08]}}, "structures_in_r²SCAN": {"about": "Of the main states. Atoms are given in Å from the guest, with z along the line, and at the core y normal to (0001). The crystal's nearest neighbours are 1.89 Å apart. A Löwdin charge depends on its basis, and suits only a comparison of the two places.", "clean_core": {"period_ang": 6.16, "in_6.16_ang_of_line": {"rings_of_3_4_5_or_7_atoms": {"5": 4, "7": 8}, "atoms_without_their_four_usual_neighbours": {"Si bonded to 3 C and 1 Si": 4}}, "shortest_and_longest_bonds_ang": {"Si–C": [1.83, 2.04], "Si–Si": [2.33, 2.33]}, "least_and_greatest_bond_angle_deg": [94, 134]}, "at_the_core": {"ang_from_the_core's_middle": 2.0, "side": "away from the extra half-plane (stretched)", "clean_site's_Voronoi_volume_percent_over_the_crystal's": 8.1, "clean_site's_neighbours": {"C": 4}, "electron's_potential_energy_at_the_clean_site_over_the_far_atoms'_eV": -0.38, "nearest_atoms": "4 C at 2.00–2.06 Å", "ang_off_its_site": 0.03, "host_atoms_that_moved_over_0.3_bonds": 0, "Lowdin_charge_e": 1.15, "moment_added_to_the_cell_muB": 1.0, "guest's_Hirshfeld_moment_muB": 0.97, "atoms": ["V 0.00 0.00 0.00", "C 0.57 1.91 0.14", "C 1.91 -0.62 -0.08", "C -1.17 -0.60 1.53", "C -1.18 -0.61 -1.57", "Si -0.46 2.63 -1.23", "Si 1.74 -2.51 -0.07", "Si -0.29 0.06 3.06", "Si -1.06 -2.50 1.48", "Si -0.29 0.05 -3.09", "C -0.11 -3.12 -0.06", "Si 2.79 0.02 1.46", "Si -1.06 -2.51 -1.59", "Si 2.75 0.03 -1.64", "Si 0.25 2.68 1.86", "Si -3.01 -0.01 1.45"]}, "in_the_perfect_crystal": {"nearest_atoms": "4 C at 1.96–1.99 Å", "ang_off_its_site": 0.06, "host_atoms_that_moved_over_0.3_bonds": 0, "Lowdin_charge_e": 1.13, "moment_added_to_the_cell_muB": 1.0, "guest's_Hirshfeld_moment_muB": 0.92, "relaxation_volume_from_the_cell's_pressure_ang3": 3.9, "atoms": ["V 0.00 0.00 0.00", "C 0.94 -0.58 -1.62", "C 0.92 -0.61 1.63", "C -1.87 -0.61 0.02", "C 0.01 1.99 -0.01", "Si 0.89 -2.47 -1.54", "Si -1.80 -2.48 0.01", "Si 0.90 -2.48 1.57", "C 0.00 -3.08 0.01", "Si -2.68 0.06 -1.53", "Si 2.67 0.06 1.55", "Si 0.00 0.06 -3.09", "Si 2.69 0.06 -1.54", "Si -0.01 0.06 3.11", "Si -2.69 0.06 1.56", "Si -0.89 2.57 1.54", "Si -0.90 2.58 -1.54", "Si 1.78 2.58 0.01"]}}, "run_times": ["r²SCAN relaxation of the host alone in the dipole's cell, with a search for lower electronic states, in our DFT code (896 atoms): 516 s on 32 vCPUs (AMD EPYC).", "a search of a defect's sites and shapes, with the learned potential PET-OMat, 2 runs (896 atoms): 385 to 435 s each on 16 vCPUs (AMD EPYC).", "r²SCAN relaxation of the defect in the dipole's cell, with a search for lower electronic states, in our DFT code, 18 runs (896 atoms): 1,304 to 3,254 s each on 32 vCPUs (AMD EPYC).", "relaxations with a learned potential, and not DFT, 7 runs (896 atoms): 6 to 18 s each on one shared H100.", "r²SCAN relaxation of the host after the guest has left, in the dipole's cell, with a search for lower electronic states, in our DFT code (896 atoms): 763 s on 32 vCPUs (AMD EPYC).", "HSE06 single point of the defect in the dipole's cell, with a search for lower electronic states, in our DFT code, 3 runs (896 atoms): 69 to 119 s each on one H200.", "HSE06 single point of the host alone in the dipole's cell, with a search for lower electronic states, in our DFT code (896 atoms): 58 s on one H200.", "HSE06 single point of the defect in the dipole's cell, with a search for lower electronic states, in our DFT code (896 atoms): 134 s on one H100.", "r²SCAN relaxation of carriers that the clean core traps, in the dipole's cell, with a search for lower electronic states, in our DFT code, 2 runs (896 atoms): 600 to 648 s each on 32 vCPUs (AMD EPYC).", "HSE06 single point of carriers that the clean core traps, in the dipole's cell, with a search for lower electronic states, in our DFT code (896 atoms): 62 s on one H200.", "dielectric-dependent r²SCAN hybrid single point of the defect in the dipole's cell, with a search for lower electronic states, in our DFT code (896 atoms): 143 s on one H200.", "dielectric-dependent r²SCAN hybrid single point of the host alone in the dipole's cell, with a search for lower electronic states, in our DFT code (896 atoms): 86 s on one H100.", "r²SCAN relaxation of the host alone in the perfect supercell, with a search for lower electronic states, in our DFT code (896 atoms): 455 s on 32 vCPUs (AMD EPYC).", "r²SCAN relaxation of the defect in the perfect supercell, with a search for lower electronic states, in our DFT code, 6 runs (896 atoms): 897 to 2,443 s each on 32 vCPUs (AMD EPYC, Intel Xeon).", "HSE06 single point of the defect in the perfect supercell, with a search for lower electronic states, in our DFT code, 2 runs (896 atoms): 77 to 284 s each on one H200.", "HSE06 single point of the host alone in the perfect supercell, with a search for lower electronic states, in our DFT code (896 atoms): 61 s on one H200.", "HSE06 single point of the defect in the perfect supercell, with a search for lower electronic states, in our DFT code (896 atoms): 83 s on one H100.", "dielectric-dependent r²SCAN hybrid single point of the defect in the perfect supercell, with a search for lower electronic states, in our DFT code (896 atoms): 246 s on one H200.", "dielectric-dependent r²SCAN hybrid single point of the host alone in the perfect supercell, with a search for lower electronic states, in our DFT code (896 atoms): 88 s on one H100."]}